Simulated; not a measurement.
{"formula": "K2CuNbS4", "space_group": "Fddd", "property": "relaxed structure and ground state", "method": {"name": "r²SCAN-L", "program": "VASP 6.6.1", "in_general": "The crystal is relaxed with density functional theory in VASP, a plane-wave PAW code, using r²SCAN-L, a meta-GGA functional that takes the density's Laplacian in place of the orbitals' kinetic energy, with spin. DFT starts from a learned potential's guess (PET-MAD or PET-OMat) where that lies near the starting structure, and from the starting structure too where the guess goes far. A few collinear magnetic orders are tried wherever a moment survives, and the relaxation keeps the starting symmetry unless such an order lowers it. All this is at 0 K, for perfectly ordered crystals, without zero-point energy, spin–orbit coupling, a Hubbard U or long-range dispersion forces. VASP gives the energies, forces and stresses, and our own optimiser moves the atoms and the cell, with the stress corrected for the finite cutoff. With moments it converges badly in VASP at these settings. In our tests on 16 small magnets a tenth of its runs failed, and only four crystals had a result after four or more hours on 16 CPUs. Four elements that it doesn't take here converged in it to energies that seem too low by over 0.1 eV per atom, and a compound could do the same.", "caveats": ["In our tests this functional took one or more elements, which it isn't run on, to energies that seem too low by over 0.1 eV per atom. A compound could do the same."]}, "structure": {"origin_choice": 2, "cell": {"a": 5.539, "b": 13.114, "c": 23.019}, "sites": [["K", "16g", 0.125, 0.125, 0.446], ["Cu", "8a", 0.125, 0.125, 0.125], ["Nb", "8b", 0.125, 0.125, 0.625], ["S", "32h", 0.1178, 0.2736, 0.931]], "relaxed_in": "r²SCAN-L", "starting_structure": "a measured one from the Crystallography Open Database", "before_relaxation": {"space_group": "Fddd", "origin_choice": 2, "cell": {"a": 5.585, "b": 13.132, "c": 23.126}, "sites": [["K", "16g", 0.125, 0.125, 0.4465], ["Cu", "8a", 0.125, 0.125, 0.125], ["Nb", "8b", 0.125, 0.125, 0.625], ["S", "32h", 0.1139, 0.274, 0.931]]}}, "values": {"volume_Å3_per_atom": 26.13, "density_g_per_cm3": 2.88, "formation_energy_eV_per_atom": -1.203, "band_gap_eV": 2.09, "least_direct_gap_eV": 2.25, "magnetic_order": "none"}, "measured": ["Measured at an unlisted temperature: a = 5.585 Å, b = 13.132 Å and c = 23.126 Å (Zeitschrift für Kristallographie 211, 931, 1996; COD 8103944). The relaxed volume is 1.4% smaller. In the measured cell, the relaxed fractional coordinates put every atom within 0.03 Å of its measured place."], "notes_on_the_results": {"notes": ["Relaxed K₂CuNbS₄: space group Fddd, 16 atoms in the primitive cell, 26.13 Å³ per atom, 2.88 g/cm³", "Neighbours: K has 8 S at 3.37 to 3.51 Å. Cu has 4 S at 2.34 Å and 2 Nb at 2.77 Å [CuS₄ tetrahedron, angles 105 to 113°]. Nb has 4 S at 2.29 Å and 2 Cu at 2.77 Å [NbS₄ tetrahedron]. S has 1 Nb at 2.29 Å, 1 Cu at 2.34 Å (Nb–S–Cu 74°) and 4 K at 3.37 to 3.51 Å. The shortest K–Cu distance is 3.92 Å and K–Nb 3.92 Å.", "Formation energy: −1.203 eV per atom, from bcc K (space group Im-3m), fcc Cu (space group Fm-3m), bcc Nb (space group Im-3m) and orthorhombic S₈ (space group Fddd).", "Magnetism: no moments survive from a start with parallel spins.", "Band gap (r²SCAN-L): 2.09 eV, indirect, from a point near k = (0.47, 0, 0) to a point near k = (0, 0, 0.67). The least direct gap is 2.25 eV, at a point near k = (0.47, 0, 0). Here k is in the reciprocal axes of the conventional cell."]}, "run_times": {"this_calculation": ["VASP, r²SCAN-L single point (16 atoms, 15 k-points, spin-polarised, light settings): 9.7 min on 4 vCPUs (AMD EPYC).", "VASP, r²SCAN-L single point (16 atoms, 81 k-points): 3.2 min on 16 vCPUs (AMD EPYC).", "The learned potential PET-OMat, finite-difference Hessian to precondition DFT's relaxation (16 atoms): 11 s on 4 vCPUs (Intel Xeon).", "VASP, r²SCAN-L relaxation (16 atoms, 15 k-points, 3 steps): 4.4 min on 16 vCPUs (Intel Xeon).", "VASP, r²SCAN-L single point with band energies (16 atoms, 20 k-points, bands at 85 k-points): 8.4 min on 16 vCPUs (AMD EPYC).", "Together these used 4.9 vCPU-hours."]}}